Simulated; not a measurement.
{"formula": "Co2Pd", "space_group": "I4/mmm", "property": "relaxed structure and formation energy", "method": {"name": "r²SCAN", "program": "dft", "known_error": "On magnetic metals in our tests, it missed measured formation enthalpies by 0.08 eV per atom and volumes by 2% on average. Its competing phases and elements may have used one too. Put on one zero, their energies agreed within 0.13 meV per atom in nine of ten, but about one magnetic run in fifty ended in another state."}, "notes": ["A learned potential took the relaxation's first steps, and DFT finished it. No distortion of lower symmetry was looked for, except any that an order of spins or orbitals brings, so the crystal may be unstable against one.", "The hull is built from a list of measured and predicted phases of these elements, in the same method. Most of those were relaxed by a learned potential and then loosely by DFT, which in a few left the potential's cell as it was.", "In our tests the cohesive energies of 22 transition metals missed by 0.4 eV per atom on average, and a compound carries its elements' errors in proportion.", "The states at the Fermi level are averaged over about 0.1 eV.", "The formation energy is relative to ferromagnetic fcc Co (lower in r²SCAN than its usual form) and fcc Pd (ferromagnetic in r²SCAN, unlike the real metal; the moments lower it by about 10 meV per atom).", "r²SCAN puts the magnetic metals Cr, Fe and Co too low in energy beside many of their compounds, so one that has been made can seem unstable, most of all where that element is among its competing phases. In our tests, the formation energies of CoSb, Co₂P, Zr₂Co, HfCo₂, FeGe, FeSi and Cr₃Si lay about 0.1 to 0.2 eV per atom above measured ones, but those of Pt's alloys with Cr or Fe (CrPt₃, FePt, FePt₃ and Fe₃Pt) lay about as far below.", "r²SCAN can give a metal moments that are too large, or that the real one lacks, and can choose the wrong order."], "caution": "Some of these results are doubtful; see the notes after them.", "structure": {"cell": {"a": 2.617, "c": 10.802}, "sites": [["Co", "4e", 0, 0, 0.324], ["Pd", "2a", 0, 0, 0]], "relaxed_in": "r²SCAN", "before_relaxation": {"source": "a calculated one from the Alexandria database", "space_group": "I4/mmm", "cell": {"a": 2.649, "c": 10.717}, "sites": [["Co", "4e", 0, 0, 0.3215], ["Pd", "2a", 0, 0, 0]]}}, "values": {"formation_energy_eV_per_atom": 0.052, "energy_above_hull_meV_per_atom": 64, "cohesive_energy_eV_per_atom": 4.47, "band_gap_eV": 0.0, "states_at_fermi_level_per_eV_per_atom": 0.8, "unenhanced_sommerfeld_coefficient_mJ_per_K2_per_mol_of_atoms": 1.88, "density_g_per_cm3": 10.07, "volume_Å3_per_atom": 12.33, "magnetic_order": "ferromagnetic", "kind_of_order_is_decided_in_this_method": true, "net_moment_μB_per_formula_unit": 4.19, "dimensions_of_bonding": 3, "is_polar": false, "nearest_neighbours_Å": {"Co–Co": 2.45, "Pd–Pd": 2.62}, "neighbours": {"Co": "8 Co (4 at 2.45 and 4 at 2.62 Å) and 4 Pd at 2.65 Å [cuboctahedron]", "Pd": "4 Pd at 2.62 Å and 8 Co at 2.65 Å [cuboctahedron]"}, "lowest_mixture_of_other_formulas": [{"formula": "CoPd2", "space_group": "I4/mmm", "share_of_atoms": 0.5, "formation_energy_eV_per_atom": -0.025, "structure_is_from": "Alexandria"}, {"formula": "Co", "share_of_atoms": 0.5}], "energy_above_that_mixture_meV_per_atom": 64}, "notes_on_the_results": {"notes": ["Learned potentials relaxed some other structures of this formula and put them higher, and DFT didn't calculate them, so one may still be lower. The nearest is in space group P-3m1, and is estimated to lie about 35 meV per atom higher.", "The relaxed crystal is itself among the listed phases, one from Alexandria."]}, "run_times": {"relaxation_and_ground_state": ["The learned potential PET-OMat, first guess at the structure, which DFT may not use (3 atoms): 10 s on 4 vCPUs (Intel Xeon).", "r²SCAN single point, 16 runs: from 5 s (3 atoms, 1,125 k-points, light settings) to 58 s (6 atoms, 576 k-points, spin-polarised, light settings) on 4 vCPUs, summing to 5.6 min.", "r²SCAN single point (12 atoms, 576 k-points, spin-polarised): 13 s on 16 vCPUs (AMD EPYC).", "r²SCAN relaxation (3 atoms, 1,125 k-points, spin-polarised, 9 steps): 16 s on 4 vCPUs (AMD EPYC).", "r²SCAN relaxation, 6 runs (spin-polarised): from 11 s (6 atoms, 480 k-points, 2 steps) to 47 s (12 atoms, 240 k-points, 15 steps) on 16 vCPUs (AMD EPYC), summing to 2.1 min.", "r²SCAN single point (3 atoms, 1,125 k-points, spin-polarised, light settings): 15 s on 4 vCPUs (AMD EPYC).", "r²SCAN single point with band energies (3 atoms, 6,561 k-points, bands at 460 k-points, spin-polarised): 17 s on 16 vCPUs (AMD EPYC).", "Together these used 66 vCPU-minutes."]}}